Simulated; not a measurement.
{"material": "amorphous SiO₂/largely crystalline HfO₂ with an oxide layer of 50% Mg and 50% Sc", "family": "dipole layers between amorphous silica and largely crystalline hafnia", "design": {"dopant": "Sc", "codopant": "Mg", "share": 50}, "added_cations_1e14_per_cm2": {"Mg": 3.63, "Sc": 3.63}, "method": "Learned potentials made this structure. NEP89 quenched the two films, and PET-MAD relaxed them, and then, with every mass set to 25 u, melted the middle of the stack at 5000 K, held it at 3200 K for 4.5 ps, cooled it to 1400 K in 9 ps and then to 100 K, and relaxed it. r²SCAN at 500 eV (PAW, Γ point, dipole correction) then relaxed it for up to 12 steps, towards 0.12 eV/Å. Atoms tagged 0 stayed where the potentials put them, and those tagged 2 moved as one body. The undoped stacks' and crystalline oxides' values were calculated beforehand in the DFT code, with the same PAW files. A threshold shift is the vacuum step of a blank, which is the same stack with a layer of HfO₂, less this stack's.", "check_against_measurements": "This method missed its check: for six elements, differences between mean shifts were 0.32 V off, where 0.25 was allowed and predicting no change gives 0.44. That supports a large change's direction, and not its size. The other quantities are unchecked. Measured with Sc alone, in other stacks: −0.05 V for a whole film of its oxide, with fixed charge taken out (Adachi et al., ECS Transactions 11(4), 157, 2007).", "limits": "There is no silicon channel, gate metal or fixed charge, and the layer was put at the interface by hand. The potentials have no explicit long-range electrostatics. PET-MAD's energies favour large dipoles more than r²SCAN's do, so it probably exaggerates differences between layers. The slab's free faces can set its gap. The melt's height is fixed by an assumed volume for each oxide, which the added thickness mostly repeats.", "note": "This is one small glass. Its step scatters from glass to glass by 0.6 to 1.2 V, depending on the layer, so only the mean of many is a prediction. A state's shares are as the DFT code divides it among the atoms, and another division would give other shares.", "zero_of_the_shifts": "The blank only adds HfO₂ to HfO₂, which should shift nothing, yet its vacuum step lies 0.26 ± 0.05 V from that of the stack with no layer, for an unknown cause. So the zero of these shifts is unsure by about that much, and those from the blank were mostly more negative than the measured ones.", "threshold_shift_of_all_cells_V": {"mean": -0.277, "standard_error": 0.072, "cells": 128, "mean_from_the_stack_with_no_layer": -0.012}, "r2SCAN": {"vacuum_step_hafnia_less_silica_eV": -2.517, "slab_gap_eV": 3.616, "highest_filled_state_shares": {"O": 0.94, "Si": 0.04, "Hf": 0.0, "Sc": 0.0, "Mg": 0.02}, "lowest_empty_state_shares": {"O": 0.4, "Si": 0.0, "Hf": 0.57, "Sc": 0.02, "Mg": 0.0}, "threshold_shift_V": 0.573, "largest_force_left_eV_per_angstrom": 0.105, "dopants": {"Mg": {"effective_coordination_number": 3.8, "oxygen_bond_angstrom": 1.969, "share_of_its_oxygens_on_Si": 0.67, "share_of_its_oxygens_on_Hf": 0.47}, "Sc": {"effective_coordination_number": 4.41, "oxygen_bond_angstrom": 2.056, "share_of_its_oxygens_on_Si": 0.65, "share_of_its_oxygens_on_Hf": 0.29}}, "Si_O_Si_bridges": 41, "oxygens_on_one_Si": 14, "O_O_bonds": 0}, "structure_from_the_learned_potentials": {"cell_angstrom": [10.5, 10.5, 29.0], "elements": "O O O O O Si Si O Si Si Si Si O O O O O O Si O O O Si O Si Si O Si Si O O O O O O Si O O O O Si O O O O Si Si Si O O O Si Si Si O O O O O O O Si O O O Si O O Si Si O O Hf Hf O Hf Hf O Hf O O O O O Hf O O O O Hf O O Hf Hf Hf Hf Hf O Hf O O Hf Hf O O O O O O O O Hf O O Hf O Hf O O O O O Hf O O Hf O O O O O Hf O O O O Hf O Hf O O O Hf O Sc Sc O Mg O Sc O O O O Mg Sc Mg Mg O O O O", "tags": "111000101010110100111100010011000101110011101011010100111101110001110000212121122211121111122121111122212111222222222221211111122122211121121222111111111111111111", "positions_angstrom": [[7.464, 0.636, 10.178], [1.173, 7.84, 9.955], [1.236, 10.318, 14.669], [3.056, 2.138, 5.584], [9.836, 2.84, 7.877], [6.588, 8.017, 8.833], [9.074, 7.125, 12.227], [6.633, 6.939, 7.629], [2.71, 8.232, 9.593], [5.746, 5.693, 7.141], [4.0, 4.053, 16.242], [9.728, 3.36, 6.322], [9.547, 9.595, 10.618], [1.171, 2.642, 15.147], [7.892, 8.933, 8.679], [0.398, 2.596, 12.851], [4.562, 0.267, 6.751], [6.863, 2.815, 7.817], [6.379, 6.971, 11.803], [0.751, 5.898, 14.32], [7.896, 2.709, 11.668], [6.256, 7.279, 10.224], [1.737, 2.535, 6.417], [1.404, 1.349, 7.494], [3.181, 6.99, 6.997], [0.499, 6.387, 10.232], [0.522, 5.616, 8.826], [4.098, 9.515, 7.618], [10.235, 9.719, 12.06], [2.808, 1.495, 13.328], [2.936, 9.624, 8.769], [5.341, 8.984, 8.507], [10.031, 4.957, 6.447], [1.324, 10.101, 12.039], [1.696, 6.51, 6.596], [1.78, 2.787, 13.643], [3.484, 8.292, 10.998], [2.808, 6.932, 13.198], [3.284, 7.019, 8.631], [5.412, 4.876, 8.503], [2.176, 10.45, 13.373], [0.375, 1.734, 9.99], [5.513, 4.709, 16.235], [1.871, 3.975, 7.186], [3.973, 2.703, 15.421], [6.883, 3.196, 6.222], [1.804, 5.692, 13.05], [9.721, 6.357, 14.834], [3.531, 8.483, 6.495], [2.47, 4.228, 13.313], [0.426, 2.668, 5.462], [3.732, 8.097, 12.564], [5.512, 3.273, 8.617], [0.095, 1.511, 8.449], [9.462, 6.512, 10.781], [7.675, 7.881, 12.239], [1.225, 5.679, 11.53], [10.211, 8.192, 12.684], [6.562, 4.777, 6.092], [5.788, 1.148, 12.281], [9.451, 0.363, 12.888], [8.561, 10.17, 9.463], [9.449, 0.382, 8.351], [4.343, 6.039, 6.417], [8.344, 2.953, 5.614], [6.656, 1.755, 11.077], [5.69, 2.677, 10.111], [5.247, 7.648, 12.743], [0.892, 5.282, 7.287], [4.426, 1.811, 6.375], [4.299, 2.592, 7.798], [5.72, 2.302, 5.527], [7.491, 1.83, 23.108], [0.502, 2.804, 19.419], [2.238, 0.687, 23.528], [0.512, 8.054, 19.373], [3.991, 1.837, 23.108], [8.67, 2.91, 14.883], [9.266, 0.293, 18.114], [2.235, 5.94, 23.536], [0.488, 3.09, 21.529], [9.238, 8.38, 23.477], [5.812, 6.973, 19.678], [9.277, 0.119, 15.998], [4.006, 2.686, 19.484], [5.743, 0.686, 23.531], [3.926, 1.332, 17.882], [3.963, 9.373, 17.859], [2.241, 4.212, 19.876], [7.512, 2.808, 19.421], [9.235, 1.709, 19.622], [0.486, 5.615, 21.721], [3.986, 7.09, 23.105], [2.26, 0.207, 18.272], [9.239, 9.748, 21.999], [5.836, 5.468, 18.186], [7.495, 8.094, 19.349], [3.945, 3.948, 17.943], [9.266, 5.496, 18.139], [9.257, 6.981, 19.587], [9.236, 5.938, 23.538], [0.488, 1.833, 23.109], [5.74, 9.751, 22.003], [5.782, 4.206, 19.825], [5.738, 5.942, 23.535], [2.204, 9.496, 19.858], [7.502, 6.604, 17.842], [0.528, 4.114, 17.887], [7.491, 0.365, 21.71], [5.738, 3.128, 23.483], [9.239, 3.125, 23.491], [2.238, 9.754, 21.999], [2.235, 8.381, 23.471], [0.487, 8.341, 21.518], [7.489, 7.087, 23.108], [0.487, 0.368, 21.713], [9.238, 4.497, 22.016], [7.498, 3.088, 21.529], [5.734, 8.383, 23.477], [5.772, 9.502, 19.763], [3.989, 8.342, 21.519], [8.938, 5.946, 13.414], [2.28, 5.495, 18.275], [2.265, 6.998, 19.687], [9.394, 7.848, 15.287], [5.664, 0.214, 18.004], [0.594, 9.341, 17.74], [7.493, 8.337, 21.521], [3.987, 5.614, 21.722], [2.238, 1.659, 19.732], [3.992, 0.368, 21.715], [5.738, 4.502, 22.013], [2.24, 3.128, 23.483], [5.777, 1.65, 19.542], [9.24, 4.244, 19.822], [0.568, 6.604, 17.864], [0.486, 7.089, 23.105], [7.563, 4.056, 17.804], [4.061, 8.047, 19.396], [9.237, 0.682, 23.529], [9.25, 9.502, 19.74], [7.49, 5.614, 21.722], [2.235, 4.501, 22.012], [3.99, 3.09, 21.526], [5.045, 1.509, 14.116], [10.01, 1.476, 14.572], [3.493, 9.49, 13.396], [9.756, 1.996, 11.455], [7.437, 9.386, 17.709], [7.565, 4.022, 13.146], [6.596, 5.432, 12.152], [2.646, 4.98, 16.194], [6.251, 3.06, 14.198], [7.52, 1.486, 17.741], [0.167, 9.181, 15.802], [7.097, 2.834, 16.039], [7.59, 9.689, 15.736], [0.777, 4.336, 15.918], [9.485, 5.3, 16.018], [0.542, 1.345, 17.903], [4.061, 6.521, 17.982], [6.06, 0.529, 15.759]]}, "structure_after_r2SCAN": {"cell_angstrom": [10.5, 10.5, 29.0], "elements": "O O O O O Si Si O Si Si Si Si O O O O O O Si O O O Si O Si Si O Si Si O O O O O O Si O O O O Si O O O O Si Si Si O O O Si Si Si O O O O O O O Si O O O Si O O Si Si O O Hf Hf O Hf Hf O Hf O O O O O Hf O O O O Hf O O Hf Hf Hf Hf Hf O Hf O O Hf Hf O O O O O O O O Hf O O Hf O Hf O O O O O Hf O O Hf O O O O O Hf O O O O Hf O Hf O O O Hf O Sc Sc O Mg O Sc O O O O Mg Sc Mg Mg O O O O", "tags": "111000101010110100111100010011000101110011101011010100111101110001110000212121122211121111122121111122212111222222222221211111122122211121121222111111111111111111", "positions_angstrom": [[7.473, 0.65, 10.154], [1.201, 7.893, 9.938], [1.482, 10.525, 14.535], [3.056, 2.138, 5.584], [9.836, 2.84, 7.877], [6.588, 8.017, 8.833], [9.204, 7.27, 12.207], [6.633, 6.939, 7.629], [2.744, 8.243, 9.584], [5.746, 5.693, 7.141], [4.341, 4.327, 16.103], [9.728, 3.36, 6.322], [9.589, 9.642, 10.609], [1.456, 2.833, 15.013], [7.892, 8.933, 8.679], [0.639, 2.73, 12.727], [4.562, 0.267, 6.751], [6.863, 2.815, 7.817], [6.517, 7.061, 11.81], [0.958, 5.962, 14.211], [8.021, 2.791, 11.571], [6.316, 7.295, 10.234], [1.737, 2.535, 6.417], [1.404, 1.349, 7.494], [3.181, 6.99, 6.997], [0.559, 6.43, 10.201], [0.522, 5.616, 8.826], [4.098, 9.515, 7.618], [10.389, 9.843, 11.983], [3.046, 1.646, 13.178], [2.936, 9.624, 8.769], [5.341, 8.984, 8.507], [10.031, 4.957, 6.447], [1.485, 10.216, 11.926], [1.696, 6.51, 6.596], [2.035, 2.941, 13.494], [3.582, 8.317, 10.944], [2.932, 7.082, 13.154], [3.284, 7.019, 8.631], [5.412, 4.876, 8.503], [2.388, 10.613, 13.214], [0.438, 1.721, 9.972], [5.858, 4.968, 16.097], [1.871, 3.975, 7.186], [4.234, 2.951, 15.333], [6.883, 3.196, 6.222], [2.003, 5.802, 12.939], [9.978, 6.508, 14.77], [3.531, 8.483, 6.495], [2.739, 4.37, 13.167], [0.426, 2.668, 5.462], [3.88, 8.208, 12.503], [5.512, 3.273, 8.617], [0.095, 1.511, 8.449], [9.546, 6.56, 10.796], [7.797, 8.007, 12.213], [1.365, 5.746, 11.455], [10.363, 8.322, 12.631], [6.562, 4.777, 6.092], [5.96, 1.242, 12.306], [9.652, 0.504, 12.839], [8.567, 10.172, 9.46], [9.449, 0.382, 8.351], [4.343, 6.039, 6.417], [8.344, 2.953, 5.614], [6.759, 1.825, 11.044], [5.727, 2.714, 10.122], [5.379, 7.739, 12.727], [0.892, 5.282, 7.287], [4.426, 1.811, 6.375], [4.299, 2.592, 7.798], [5.72, 2.302, 5.527], [7.909, 2.118, 22.978], [0.906, 3.073, 19.297], [2.656, 0.975, 23.398], [0.912, 8.328, 19.245], [4.408, 2.125, 22.978], [8.959, 3.1, 14.754], [9.667, 0.565, 18.009], [2.653, 6.228, 23.406], [0.905, 3.378, 21.399], [9.656, 8.668, 23.347], [6.207, 7.243, 19.545], [9.624, 0.327, 15.914], [4.402, 2.975, 19.356], [6.16, 0.975, 23.401], [4.334, 1.609, 17.783], [4.371, 9.645, 17.745], [2.657, 4.498, 19.753], [7.909, 3.081, 19.302], [9.639, 1.989, 19.508], [0.903, 5.904, 21.591], [4.403, 7.378, 22.976], [2.661, 0.491, 18.152], [9.656, 10.036, 21.869], [6.229, 5.739, 18.044], [7.893, 8.356, 19.229], [4.3, 4.222, 17.802], [9.655, 5.764, 18.039], [9.658, 7.259, 19.476], [9.653, 6.226, 23.408], [0.905, 2.121, 22.979], [6.157, 10.04, 21.873], [6.164, 4.493, 19.696], [6.155, 6.231, 23.405], [2.614, 9.779, 19.732], [7.898, 6.869, 17.731], [0.938, 4.379, 17.775], [7.908, 0.653, 21.58], [6.155, 3.417, 23.353], [9.657, 3.413, 23.361], [2.655, 10.042, 21.869], [2.652, 8.67, 23.341], [0.905, 8.63, 21.388], [7.906, 7.376, 22.978], [0.905, 0.657, 21.583], [9.655, 4.786, 21.886], [7.915, 3.376, 21.4], [6.152, 8.671, 23.347], [6.177, 9.775, 19.662], [4.406, 8.63, 21.389], [9.104, 6.114, 13.416], [2.668, 5.775, 18.138], [2.661, 7.275, 19.553], [9.73, 8.009, 15.246], [6.062, 0.486, 17.918], [1.005, 9.608, 17.621], [7.91, 8.625, 21.391], [4.405, 5.903, 21.592], [2.639, 1.939, 19.61], [4.409, 0.656, 21.585], [6.156, 4.791, 21.883], [2.658, 3.416, 23.353], [6.18, 1.937, 19.434], [9.639, 4.519, 19.704], [0.947, 6.879, 17.739], [0.904, 7.378, 22.975], [7.916, 4.315, 17.689], [4.458, 8.315, 19.264], [9.654, 0.97, 23.399], [9.661, 9.779, 19.623], [7.908, 5.902, 21.592], [2.653, 4.789, 21.882], [4.408, 3.378, 21.396], [5.284, 1.692, 14.101], [10.305, 1.657, 14.468], [3.679, 9.629, 13.279], [9.882, 2.108, 11.424], [7.816, 9.64, 17.609], [7.81, 4.132, 13.057], [6.775, 5.54, 12.177], [2.993, 5.264, 16.053], [6.52, 3.217, 14.147], [7.925, 1.742, 17.647], [0.504, 9.365, 15.712], [7.427, 3.048, 15.942], [7.928, 9.928, 15.643], [1.136, 4.536, 15.803], [9.795, 5.463, 15.97], [0.936, 1.618, 17.788], [4.453, 6.799, 17.852], [6.407, 0.785, 15.716]]}, "run_times": ["melt and quench of 2 cells with the learned potential PET-MAD, 64 runs (162 atoms): 2,001 to 4,975 s each on 4 vCPUs (AMD EPYC, Intel Xeon).", "r²SCAN relaxation, 128 runs (162 atoms): 108 to 693 s each on 16 vCPUs (AMD EPYC, Intel Xeon).", "HSE06 single point, 4 runs (162 atoms): 415 to 692 s each on 16 vCPUs (AMD EPYC)."]}